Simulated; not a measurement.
{"formula": "Ba2InO3Cl", "space_group": "P4/nmm", "property": "Seebeck coefficient against doping and temperature", "of": {"carriers": "electrons"}, "method": {"name": "Boltzmann equation at a constant relaxation time, on r²SCAN's bands with spin–orbit coupling", "program": "The DFT code and BoltzTraP2 26.3.1", "known_error": "In our only tests with gaps over 1 eV in r²SCAN, on three oxides and TiCoSb, whose gaps reach 2.2 eV, it fell short of all 14 measured coefficients, typically by a third. Our checks add no k-points between the lines that a note describes, so a value can occasionally be off by several times what they show, above all where many bands cross near an edge, as in a supercell."}, "notes": ["Each mass is that of one parabolic band with as many electrons and the same conductivity or Seebeck coefficient.", "The values without an axis are for grains of all orientations side by side.", "While one sign of carrier conducts, the coefficient depends on how the relaxation time changes with energy, and not on its length. The second set of values has scattering in proportion to the density of states, which in doped crystals missed measurements by more, nearly always falling short, and sometimes had the wrong sign.", "Doping only moves the Fermi level in the static crystal's bands, which is crude at 10²¹ per cm³. Phonon drag and polarons are left out, and whether the crystal can be so doped or so heated isn't calculated.", "The remaining notes are on the crystal's structure and ground state.", "The gap in r²SCAN is typically 20 to 30% too narrow, by our tests."], "caution": "Some of these results are doubtful; see the notes after them.", "values": {"net_doping_per_cm3": [1e+18, 1e+19, 1e+20, 1e+21], "seebeck_coefficient_microvolt_per_K": {"300 K": [-378, -190, -61, null], "600 K": [-475, -281, -120, null], "900 K": [-537, -342, -166, null]}, "seebeck_coefficient_with_scattering_by_density_of_states_microvolt_per_K": {"300 K": [-328, -145, -27, null], "600 K": [-414, -221, -63, null], "900 K": [-469, -274, -104, null]}, "seebeck_coefficient_by_axis_microvolt_per_K": {"a": {"300 K": [-381, -193, -66, null], "600 K": [-481, -288, -127, null], "900 K": [-546, -350, -173, null]}, "c": {"300 K": [-365, -175, -20, null], "600 K": [-434, -238, -54, null], "900 K": [-472, -274, -82, null]}}, "conductivity_over_relaxation_time_1e18_per_ohm_m_s": {"300 K": [0.071, 0.7, 6.2, null], "600 K": [0.066, 0.65, 5.9, null], "900 K": [0.061, 0.61, 5.6, null]}, "conductivity_over_relaxation_time_by_axis_1e18_per_ohm_m_s": {"a": {"300 K": [0.088, 0.88, 8.2, null], "600 K": [0.085, 0.84, 8.0, null], "900 K": [0.082, 0.81, 7.8, null]}, "c": {"300 K": [0.038, 0.36, 2.0, null], "600 K": [0.029, 0.27, 1.7, null], "900 K": [0.021, 0.2, 1.3, null]}}, "fermi_level_above_the_conduction_band_bottom_eV": {"300 K": [-0.05, 0.02, 0.17, null], "600 K": [-0.15, -0.03, 0.15, null], "900 K": [-0.29, -0.1, 0.12, null]}, "conductivity_mass_in_electron_masses": {"300 K": [0.39, 0.4, 0.46, null], "600 K": [0.43, 0.43, 0.48, null], "900 K": [0.46, 0.46, 0.5, null]}, "seebeck_mass_in_electron_masses": {"300 K": [0.41, 0.41, 0.45, null], "600 K": [0.43, 0.44, 0.49, null], "900 K": [0.47, 0.47, 0.51, null]}, "highest_power_factor_over_relaxation_time_1e10_W_per_m_K2_s": {"300 K": 2.8, "600 K": 8.9, "900 K": 17}, "doping_at_that_power_factor_per_cm3": {"300 K": 2e+19, "600 K": 2e+20, "900 K": 2e+20}, "seebeck_coefficient_at_that_power_factor_microvolt_per_K": {"300 K": -134, "600 K": -87, "900 K": -121}, "with_a_coefficient_of_at_least_100_microvolt_per_K": {"highest_power_factor_over_relaxation_time_1e10_W_per_m_K2_s": {"600 K": 8.8}, "doping_at_that_power_factor_per_cm3": {"600 K": 2e+20}, "seebeck_coefficient_at_that_power_factor_microvolt_per_K": {"600 K": -101}}, "gap_of_these_bands_eV": 2.65}, "structure": {"origin_choice": 2, "cell": {"a": 4.238, "c": 15.067}, "sites": [["Ba", "2c", 0.25, 0.25, 0.0946], ["Ba", "2c", 0.25, 0.25, 0.3511], ["In", "2c", 0.25, 0.25, 0.7868], ["O", "2c", 0.25, 0.25, 0.9255], ["O", "4f", 0.75, 0.25, 0.237], ["Cl", "2c", 0.25, 0.25, 0.5751]], "relaxed_in": "r²SCAN", "starting_structure": "a calculated one from the Materials Project"}, "ground_state": {"method": "r²SCAN", "program": "dft", "energy_above_hull_meV_per_atom": 0, "magnetic_order": "none"}, "notes_on_the_results": {"notes": ["The bands have a gap of 2.65 eV, against a gap of 2.65 eV without spin–orbit coupling.", "The sums count the calculated bands' states within 1.2 eV of the band edges, with BoltzTraP2's limit on the Fermi function's argument (fd._FD_XMAX) set to 60. For the second set, our script finds the mean squared velocity at each energy in bins of 0.005 meV, on up to eight randomly shifted k-meshes.", "BoltzTraP2 interpolated the bands from 189 k-points that symmetry leaves distinct, and misses further points near the edges by about 2 meV. The crystal's lattice planes lie up to 15.1 Å apart, so each k-point near a band edge was put on a line of 12 across the zone, at right angles to those planes. As a check, the sums were repeated with lines of half as many, and with a Fourier series that is smoother from one line to the next, each time with other random shifts. That changes the given tables of Seebeck coefficients and conductivities by 1% or less, with a coefficient's size taken as at least 86 μV/K and at most 500.", "A null Seebeck coefficient at one doping is where the Fermi level would lie over 0.5 eV beyond the gap, which wasn't calculated.", "The highest power factor is sought among the dopings of 10¹⁷ to 10²¹ per cm³ that give the coefficient the carriers' own sign, and leave the Fermi level within 0.5 eV of the gap. At 600 K its coefficient is under 100 μV/K in size, so the carriers' own conduction of heat would leave a poor thermoelectric."]}, "run_times": {"this_property": ["r²SCAN+SOC single point with band energies, 3 runs (14 atoms, 32 k-points): from 9 s (bands at 10 k-points) to 29 s (bands at 79 k-points) on 16 vCPUs (AMD EPYC), summing to 54 s.", "r²SCAN+SOC single point with band energies (14 atoms, 32 k-points, bands at 116 k-points): 48 s on 16 vCPUs (Intel Xeon).", "BoltzTraP2, band interpolation and Boltzmann transport, 3 runs (14 atoms, 13 bands): from 22 s to 27 s (both of those: 189 irreducible k-points) on 4 vCPUs (Intel Xeon), summing to 73 s.", "Together these used 32 vCPU-minutes."]}}